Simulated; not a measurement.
{"reaction": "[Ce(C₂O₄)(H₂O)₆]²⁺ ⇌ [Ce(C₂O₄)(OH)(H₂O)₅]⁺ + H⁺", "what": "Loss of a proton from Ce(IV) with 1 × oxalate, at a net charge of +2", "ligand": {"name": "oxalate", "as_a_neutral_molecule": "C₂H₂O₄", "SMILES_without_its_movable_protons,_and_with_its_donors_numbered": "[O-:1]C(=[O:2])C([O-:3])=[O:4]"}, "about": "An equilibrium in water at 25 °C and infinite dilution, of the sort that decides what wet etches, cleans and polishes dissolve and keep in solution. A complex here has one central atom, and is given in its lowest form found, with whatever number of bound waters that has. Ions and ligands are crossed to fill series, so many of these species would really precipitate, polymerise or react further, or form too slowly to be seen, and none of that is considered.", "series": ["Loss of a proton from M(IV) with 1 × oxalate, at a net charge of +2", "Loss of a proton from Ce(IV) with 1 × L, at a net charge of +2", "Loss of a proton from Ce(IV) with n × oxalate, at a net charge of +4 − 2n", "Loss of a proton from Ce(IV) with 1 × oxalate, at a net charge of q"], "method": {"solvent": "There are two models of the water, both inside a continuum. The fuller one gives each solute 12 explicit outer waters, beyond any that are bound to its centre. The other has no outer waters. The continuum has no hydrogen bonds, and hydrates small or highly charged ions too weakly, so without outer waters a reaction that neutralises charge is often too favourable by many powers of ten.", "structures": "The learned potential OrbMol-v2, with a cheap continuum and corrections from DFT, searched the number of bound waters, the donors, the protons' places, the shape and the conformation. The lowest forms were then relaxed in B3LYP-D4 by PySCF, in C-PCM water with SMD's radii, with def2-SVP on H to F, def2-TZVP on heavier atoms (less the main groups' f functions), and diffuse functions on N, chalcogens and halogens. They were ranked by their free energy in ωB97M-V, the main method, less 8 kJ/mol for each bound water, which is our estimate of its gain from outer waters. The lowest was given outer waters, as were any close second and any likely form with one or two more bound waters, which may last only among outer ones. The lowest of those was then taken, by that method and the potential's vibrations, or by DFT's own where those were in doubt. It's used in every method. The model with no outer waters uses the form from which that cluster was begun, which needn't be its own lowest. Except under its clusters, a species is described below as it is with no outer waters.", "outer_waters": "The learned potential searched about 250 arrangements of the outer waters on that form, and B3LYP-D4 relaxed the whole of the likeliest cluster in which the solute keeps its protons and ligands. Its vibrations are from one-sided differences of DFT's forces, less the potential's estimate of their anharmonic error. A solute X has the chemical potential of X(H₂O)₁₂, less that of (H₂O)₁₂ at a twelfth of the liquid's concentration. One minimum so stands for the liquid's many arrangements. Bound waters may come off as it relaxes, which leaves more than 12 outer ones, and those further ones are subtracted at water's own chemical potential. The solute's conformation isn't searched again among the waters, so it may keep an inner hydrogen bond that they would really open. A free ligand, or an ion with only water's ligands, usually has the mean of two or three independent searches. Any CCSD(T) value with outer waters is ωB97M-V's, plus what CCSD(T) changes in the reaction without them, in which each proton is for this counted as H₃O⁺ less H₂O. There is none if a species has another form among the waters.", "free_energies": "All methods share the terms for nuclear motion: a rigid rotor with B3LYP-D4's unscaled harmonic vibrations, from differences of its forces, with Grimme's free-rotor entropy for modes under about 100 cm⁻¹. Small imaginary wavenumbers, which waters' nearly free turns often give, count as real. The terms include the spin's multiplicity and the symmetry number, which for a complex and its clusters is that of its donors on the nearest ideal polyhedron, halved if it's chiral and its ligand isn't. A linear complex has the whole molecule's, if that is larger. Other forms, conformers and orbital degeneracy aren't counted. Solutes are at 1 mol/L, and water is the pure liquid.", "stand_ins": "So it searched again, with a closed-shell element standing in for the centre, for the forms and outer waters of [Ce(C₂O₄)(H₂O)₆]²⁺, and for the forms and outer waters of [Ce(C₂O₄)(OH)(H₂O)₅]⁺. DFT relaxed both results with the real element, and the second was taken if it was clearly lower or a new form.", "energies": "Final energies are single points by PySCF, in the def2-TZVPD basis with density fitting, in SMD's continuum of water at 25 °C, with SMD18's radii for Br and I and at least 2 Å for each metal. Elements past Kr have def2's scalar-relativistic core potentials, and there is no other relativity, no spin–orbit coupling and no counterpoise correction. The second continuum is C-PCM, with 1.2 times the van der Waals radii (1.32 Å for H, and at least 2.4 Å for metals) and no surface tensions. The values in a vacuum are on the same structures. There most ions with two or more negative charges don't bind their last electrons, which only the basis holds in. Ce has def2-TZVP, with no diffuse functions.", "water": "With outer waters, a water molecule's chemical potential is the step from (H₂O)₁₂ to (H₂O)₁₃, by the means of about 16 searches of each. Without them, it's that of one molecule in the continuum, at 55.34 mol/L.", "protons": "With outer waters, the proton's chemical potential is calculated, as the step from (H₂O)₁₂ to H⁺(H₂O)₁₂. Without them it isn't calculated: its hydration free energy is −1112.5 kJ/mol, which Tissandier and colleagues derived from measurements (as given by Kelly, Cramer and Truhlar, J. Phys. Chem. B 111, 408).", "properties": "Charges, spins and Wiberg's bond orders are of ωB97M-V's orbitals in SMD, in intrinsic atomic orbitals that are built on the free atoms' Hartree–Fock orbitals. The frontier levels are that calculation's too, where the lowest empty one is often a diffuse state, and the dipole is about the centre of mass.", "tests": "Of 464 species that were searched again with twice the starts, 13 came out over 14 kJ/mol lower with outer waters, which is 2.5 powers of ten in a constant, and 13 as much higher. The largest fall was 25 kJ/mol. Of 925 searches of outer waters on ions that had several, 1 ended over 25 kJ/mol above their middle one, or the lower of two. Such a stray is left out, but wouldn't be noticed in a complex with a ligand, which nearly always has only one. In 189 reactions with no outer waters, ωB97M-V/def2-QZVPPD was 2.9 kJ/mol from the main method on average (4.2% of their free energies' mean size). In 189 reactions with no outer waters, ωB97M-V by Psi4 was 0.9 kJ/mol from the main method on average (1.3% of their free energies' mean size).", "runs": "The runs below include those on rival forms, whose warnings needn't apply to the forms that are used."}, "results": [{"model": "with 12 outer waters", "equation": "[Ce(C₂O₄)(H₂O)₆]²⁺ ⇌ [Ce(C₂O₄)(OH)(H₂O)₅]⁺ + H⁺", "known_error": "Against 183 pKa values of complexes and oxoacids that were measured, or follow from measured constants, ωB97M-V's values with 12 outer waters were 1.6 powers of ten off on average (26% of their mean size), with a mean error of −0.3. The other methods' average misses were: PBE0-D3(BJ) 2.2, r²SCAN-D4 2.6, CCSD(T) 2.1 (on 81). Between like-charged cases that differ only in the ion or the ligand, the 1548 changes were off by 55% of their measured mean size, and 90% of the 1221 of a power of ten or more had the right sign. Within one oxidation state, the 563 changes were off by 80% of their measured mean size, and 85% of the 362 of a power of ten or more had the right sign. The check of ωB97M-V, whose marks were 2 powers of ten, 50% and 85%, was missed. For the 27 with this case's charges, the mean error was −0.4, with a standard deviation of 1.6. Too few have this ion or this ligand to give an error for those.", "scatter": "Independent searches of one solute's outer waters scatter by about 6 kJ/mol, which here is a standard deviation of about 1.4 in the value.", "pKa": {"ωB97M-V": 5.7, "PBE0-D3(BJ)": 5.2, "r²SCAN-D4": 5.2}, "agreement": "The 3 methods agree in sign, and span 0.5, or 9% of ωB97M-V's value. They share the structures and the model of the water, whose errors aren't in that spread."}, {"model": "with no outer waters", "equation": "[Ce(C₂O₄)(H₂O)₆]²⁺ ⇌ [Ce(C₂O₄)(OH)(H₂O)₅]⁺ + H⁺", "known_error": "Against 184 pKa values of complexes and oxoacids that were measured, or follow from measured constants, ωB97M-V's values with no outer waters were 3.7 powers of ten off on average (61% of their mean size), with a mean error of −1.6. The other methods' average misses were: PBE0-D3(BJ) 3.7, r²SCAN-D4 3.6, LC-ωPBE-D3(BJ) 3.8, CCSD(T) 4.3 (on 98). Between like-charged cases that differ only in the ion or the ligand, the 1583 changes were off by 91% of their measured mean size, and 87% of the 1256 of a power of ten or more had the right sign. Within one oxidation state, the 564 changes were off by 118% of their measured mean size, and 85% of the 363 of a power of ten or more had the right sign. The check of ωB97M-V, whose marks were 2 powers of ten, 50% and 85%, was missed. For the 27 with this case's charges, the mean error was −3.1, with a standard deviation of 2.6. Too few have this ion or this ligand to give an error for those.", "pKa": {"ωB97M-V": -4.0, "PBE0-D3(BJ)": -1.2, "r²SCAN-D4": -1.8, "LC-ωPBE-D3(BJ)": -2.0}, "agreement": "The 4 methods agree in sign, and span 2.8, or 70% of ωB97M-V's value. They share the structures and the model of the water, whose errors aren't in that spread.", "in_another_continuum": {"ωB97M-V in C-PCM": -10.4}}], "free_energy's_parts_kJ_per_mol": {"ωB97M-V energy in a vacuum": 638.9, "ωB97M-V SMD solvation": 501.2, "the protons' cited hydration": -1112.5, "B3LYP-D4 nuclear motion, with spin and symmetry": -50.6, "total with no outer waters": -23.0, "ωB97M-V change to the model with outer waters": 55.6, "total with 12 outer waters": 32.6}, "species": [{"species": "[Ce(C₂O₄)(H₂O)₆]²⁺", "spin": "singlet", "coordination_number": 8, "shape": "square antiprismatic", "bonds_to_the_centre": [{"donor": "carboxyl O of C₂O₄", "B3LYP-D4_lengths_Å": [2.251, 2.256], "ωB97M-V_bond_orders": [0.78, 0.77]}, {"donor": "H₂O", "B3LYP-D4_lengths_Å": [2.447, 2.459, 2.476, 2.477, 2.477, 2.48], "ωB97M-V_bond_orders": [0.43, 0.42, 0.4, 0.41, 0.4, 0.4]}], "ωB97M-V_charges_e": {"Ce": 1.55, "C₂O₄": -1.0, "H₂O, on average": 0.24}, "most_positive_proton": {"on": "O", "ωB97M-V_charge_e": 0.443, "B3LYP-D4_bond_length_Å": 0.972}, "ωB97M-V_levels_eV": {"highest filled": -10.382, "lowest empty": -2.816}, "ωB97M-V_dipole_D": 31.68, "ωB97M-V_SMD_solvation_energy_kJ_per_mol": -1177.1, "B3LYP-D4_zero_point_energy_kJ_per_mol": 445.2, "symmetry_number": 1, "searched": {"relaxations by the learned potential": 880, "constitutions ranked by DFT": 118, "forms that DFT began to relax": 26}, "other_forms": [{"form": "[Ce(C₂HO₄)(OH)(H₂O)₆]²⁺", "spin": "singlet", "shape": "dodecahedral", "donors": {"carboxyl O of C₂HO₄": 1, "H₂O": 6, "OH": 1}, "the_ligands'_movable_protons_are_on": {"carboxyl O": 1}, "free_energy_above_it_with_no_outer_waters_kJ_per_mol": {"ωB97M-V": 13.5, "PBE0-D3(BJ)": 18.1, "r²SCAN-D4": 22.2, "LC-ωPBE-D3(BJ)": 14.1}}, {"form": "[Ce(C₂HO₄)(OH)(H₂O)₆]²⁺", "spin": "singlet", "shape": "tricapped trigonal prismatic", "donors": {"carboxyl O of C₂HO₄": 2, "H₂O": 6, "OH": 1}, "the_ligands'_movable_protons_are_on": {"carboxyl O": 1}, "free_energy_above_it_with_no_outer_waters_kJ_per_mol": {"ωB97M-V": 16.7, "PBE0-D3(BJ)": 28.0, "r²SCAN-D4": 25.1, "LC-ωPBE-D3(BJ)": 21.1}}], "B3LYP-D4_harmonic_wavenumbers_cm⁻¹": "29i 41 46 49 68 79 94 104 107 113 118 122 129 136 144 150 153 168 176 185 212 237 241 251 262 272 286 298 318 335 339 355 358 370 379 477 490 502 505 508 512 516 517 572 756 844 879 1229 1332 1551 1560 1560 1562 1564 1565 1713 1732 3726 3731 3732 3732 3734 3736 3807 3811 3812 3812 3815 3817", "B3LYP-D4_atoms_Å": "Ce 0.000 0.000 0.000; O -2.097 -2.293 -3.037; C -1.724 -1.493 -2.196; O -0.631 -1.561 -1.502; C -2.565 -0.225 -1.838; O -1.994 0.492 -0.920; O -3.626 0.017 -2.386; O 1.562 0.637 1.814; O 0.496 -2.169 1.085; O -0.426 2.332 0.727; O -1.478 -0.289 1.929; O 2.280 -0.572 -0.782; O 0.680 1.342 -1.946; H 2.241 -0.018 2.048; H 1.142 0.899 2.651; H 1.173 -2.178 1.783; H 0.716 -2.901 0.485; H -1.021 2.838 0.148; H 0.355 2.894 0.863; H -1.977 0.498 2.205; H -1.095 -0.668 2.739; H 2.706 -1.279 -0.268; H 2.337 -0.848 -1.713; H 1.547 1.778 -1.908; H 0.046 2.023 -2.227", "forms_compared_with_outer_waters": {"about": "Each is from its own search, and as DFT left it. Their free energies are by ωB97M-V and the learned potential's vibrations, and are unsure by about 10 kJ/mol. ", "forms": [{"form": "[Ce(C₂O₄)(H₂O)₆]²⁺", "spin": "singlet", "shape": "square antiprismatic", "donors": {"carboxyl O of C₂O₄": 2, "H₂O": 6}, "free_energy_kJ_per_mol": 0}, {"form": "[Ce(C₂HO₄)(OH)(H₂O)₆]²⁺", "spin": "singlet", "shape": "dodecahedral", "donors": {"carboxyl O of C₂HO₄": 1, "H₂O": 6, "OH": 1}, "the_ligands'_movable_protons_are_on": {"carboxyl O": 1}, "free_energy_kJ_per_mol": 41}]}, "its_clusters_with_outer_waters": [{"hydrogen_bonds_given_to_the_outer_waters": 11, "hydrogen_bonds_taken_from_them": 4, "ωB97M-V_charge_on_them_e": 0.66, "B3LYP-D4_bonds_to_the_centre_Å": {"carboxyl O of C₂O₄": [2.31, 2.329], "H₂O": [2.379, 2.412, 2.416, 2.445, 2.457, 2.507]}, "ωB97M-V_chemical_potential_less_that_with_no_outer_waters_kJ_per_mol": -48.4}], "the_first_cluster's_B3LYP-D4_atoms_Å": "Ce 0.000 0.000 0.000; O -1.904 -1.496 -3.687; C -1.591 -0.934 -2.647; O -0.566 -1.206 -1.910; C -2.439 0.240 -2.071; O -1.965 0.717 -0.981; O -3.452 0.629 -2.652; O 1.291 0.071 2.037; O 0.177 -2.409 0.671; O -0.373 2.187 1.028; O -1.745 -0.476 1.545; O 2.263 -0.702 -0.652; O 0.708 1.585 -1.681; H 2.226 0.409 2.020; H 0.822 0.547 2.771; H 0.001 -2.522 1.636; H 1.057 -2.784 0.505; H -1.159 2.689 0.696; H 0.432 2.775 0.930; H -2.351 0.276 1.816; H -1.496 -1.006 2.337; H 2.815 -1.202 0.016; H 2.240 -1.250 -1.486; H 1.621 1.899 -1.523; H 0.131 2.398 -1.795; O -2.587 3.528 0.259; H -2.742 4.434 0.621; H -3.350 3.314 -0.341; O 3.396 1.790 -0.702; H 3.153 0.838 -0.803; H 4.121 1.961 -1.322; O -0.865 3.694 -1.984; H -0.380 4.533 -1.991; H -1.450 3.739 -1.194; O 1.841 3.633 0.747; H 2.268 3.809 1.599; H 2.458 3.037 0.270; O 3.893 -1.811 1.143; H 3.456 -2.358 1.814; H 4.052 -0.948 1.584; O -2.978 6.051 1.261; H -2.247 6.652 1.042; H -3.031 6.076 2.229; O -0.665 -2.279 3.278; H -0.034 -1.996 3.959; H -1.185 -2.990 3.685; O -0.170 1.581 3.736; H -0.926 1.097 4.102; H -0.487 1.939 2.878; O -3.380 1.537 2.122; H -3.282 1.868 3.028; H -3.123 2.291 1.543; O 3.872 0.863 1.912; H 3.911 1.370 1.072; H 4.262 1.427 2.596; O 1.868 -2.111 -2.888; H 2.028 -3.064 -2.804; H 0.908 -1.994 -2.715; O -4.577 2.864 -1.450; H -4.229 2.047 -1.880; H -5.390 2.587 -1.000"}, {"species": "[Ce(C₂O₄)(OH)(H₂O)₅]⁺", "spin": "singlet", "coordination_number": 8, "shape": "square antiprismatic", "bonds_to_the_centre": [{"donor": "carboxyl O of C₂O₄", "B3LYP-D4_lengths_Å": [2.316, 2.323], "ωB97M-V_bond_orders": [0.62, 0.62]}, {"donor": "OH", "B3LYP-D4_lengths_Å": [2.076], "ωB97M-V_bond_orders": [1.29]}, {"donor": "H₂O", "B3LYP-D4_lengths_Å": [2.524, 2.532, 2.544, 2.551, 2.56], "ωB97M-V_bond_orders": [0.35, 0.35, 0.34, 0.34, 0.33]}], "ωB97M-V_charges_e": {"Ce": 1.42, "C₂O₄": -1.2, "H₂O, on average": 0.2, "OH": -0.2}, "most_positive_proton": {"on": "O", "ωB97M-V_charge_e": 0.435, "B3LYP-D4_bond_length_Å": 0.971}, "ωB97M-V_levels_eV": {"highest filled": -10.041, "lowest empty": -1.852}, "ωB97M-V_dipole_D": 37.38, "ωB97M-V_SMD_solvation_energy_kJ_per_mol": -675.9, "B3LYP-D4_zero_point_energy_kJ_per_mol": 412.0, "symmetry_number": 1, "searched": {"relaxations by the learned potential": 440, "constitutions ranked by DFT": 63, "forms that DFT began to relax": 18}, "other_forms": [{"form": "[Ce(C₂O₄)(OH)(H₂O)₄]⁺", "spin": "singlet", "shape": "pentagonal bipyramidal", "donors": {"carboxyl O of C₂O₄": 2, "OH": 1, "H₂O": 4}, "free_energy_above_it_with_no_outer_waters_kJ_per_mol": {"ωB97M-V": -4.1, "PBE0-D3(BJ)": -9.9, "r²SCAN-D4": -1.4, "LC-ωPBE-D3(BJ)": -11.7}}, {"form": "[CeO(C₂HO₄)(H₂O)₄]⁺", "spin": "singlet", "shape": "pentagonal bipyramidal", "donors": {"carboxyl O of C₂HO₄": 2, "O": 1, "H₂O": 4}, "the_ligands'_movable_protons_are_on": {"carboxyl O": 1}, "free_energy_above_it_with_no_outer_waters_kJ_per_mol": {"ωB97M-V": 6.7, "PBE0-D3(BJ)": 5.1, "r²SCAN-D4": 32.9, "LC-ωPBE-D3(BJ)": -19.4}}], "B3LYP-D4_harmonic_wavenumbers_cm⁻¹": "31 50 64 69 74 78 84 107 109 113 118 123 133 135 141 143 175 184 187 203 208 222 228 240 247 258 267 306 316 322 335 346 374 378 443 452 477 479 492 495 525 563 576 763 854 890 1279 1390 1555 1557 1566 1567 1568 1681 1696 3744 3746 3748 3750 3751 3765 3826 3829 3830 3831 3832", "B3LYP-D4_atoms_Å": "Ce 0.000 0.000 0.000; O 0.080 -0.715 -2.209; C 0.718 -0.084 -3.131; O 0.795 -0.409 -4.312; C 1.431 1.207 -2.609; O 1.239 1.414 -1.353; O 2.093 1.909 -3.366; O 2.304 0.286 1.078; O -0.329 -0.733 2.393; O 1.297 -2.196 0.031; O -1.654 -1.917 0.014; O -1.794 0.963 -0.407; O 0.017 2.087 1.456; H 2.356 0.051 2.019; H 2.674 1.181 1.013; H 0.257 -0.340 3.060; H -0.316 -1.690 2.557; H 0.849 -2.931 -0.419; H 1.515 -2.528 0.918; H -2.562 -1.658 0.242; H -1.443 -2.673 0.585; H -2.409 1.389 0.214; H -0.851 2.401 1.756; H 0.575 2.052 2.250", "forms_compared_with_outer_waters": {"about": "Each is from its own search, and as DFT left it. Their free energies are by ωB97M-V and the learned potential's vibrations, and are unsure by about 10 kJ/mol. ", "forms": [{"form": "[Ce(C₂O₄)(OH)(H₂O)₅]⁺", "spin": "singlet", "shape": "square antiprismatic", "donors": {"carboxyl O of C₂O₄": 2, "H₂O": 5, "OH": 1}, "free_energy_kJ_per_mol": 0}, {"form": "[Ce(C₂O₄)(OH)(H₂O)₅]⁺", "spin": "singlet", "shape": "dodecahedral", "donors": {"carboxyl O of C₂O₄": 2, "H₂O": 5, "OH": 1}, "free_energy_kJ_per_mol": 15}, {"form": "[Ce(C₂O₄)(OH)(H₂O)₄]⁺", "spin": "singlet", "shape": "pentagonal bipyramidal", "donors": {"carboxyl O of C₂O₄": 2, "OH": 1, "H₂O": 4}, "free_energy_kJ_per_mol": 23}]}, "its_clusters_with_outer_waters": [{"hydrogen_bonds_given_to_the_outer_waters": 10, "hydrogen_bonds_taken_from_them": 4, "ωB97M-V_charge_on_them_e": 0.47, "B3LYP-D4_bonds_to_the_centre_Å": {"carboxyl O of C₂O₄": [2.348, 2.406], "OH": [2.047], "H₂O": [2.491, 2.506, 2.529, 2.538, 2.603]}, "ωB97M-V_chemical_potential_less_that_with_no_outer_waters_kJ_per_mol": 0.2}], "the_first_cluster's_B3LYP-D4_atoms_Å": "Ce 0.000 0.000 0.000; O 0.026 -0.193 -2.398; C 0.643 0.649 -3.148; O 0.714 0.609 -4.375; C 1.338 1.801 -2.353; O 1.209 1.697 -1.082; O 1.938 2.694 -2.951; O 2.299 0.198 0.977; O -0.615 -1.758 1.725; O 1.332 -2.055 -0.630; O -1.992 -1.505 -0.737; O -1.584 1.286 -0.170; O -0.072 1.029 2.267; H 2.626 -0.209 1.812; H 2.957 -0.082 0.295; H -0.051 -1.685 2.534; H -0.589 -2.697 1.414; H 0.856 -2.740 -1.165; H 1.640 -2.533 0.177; H -2.610 -1.545 0.023; H -1.714 -2.421 -0.896; H -2.571 1.180 -0.088; H -1.009 1.159 2.574; H 0.339 0.434 2.933; O -0.079 -3.996 -1.920; H 0.423 -4.694 -2.367; H -0.534 -3.475 -2.637; O -3.275 -1.192 1.814; H -2.334 -1.454 1.971; H -3.820 -1.869 2.243; O 4.614 -2.722 1.218; H 3.807 -3.281 1.230; H 5.361 -3.328 1.332; O 0.928 -1.084 3.826; H 0.742 -1.291 4.754; H 1.905 -1.151 3.709; O -1.145 -2.310 -3.717; H -0.767 -1.506 -3.285; H -2.106 -2.189 -3.666; O -2.661 1.269 3.045; H -3.023 0.419 2.710; H -2.770 1.230 4.007; O -4.255 0.836 0.010; H -4.317 0.401 -0.870; H -4.119 0.102 0.640; O 3.552 -1.036 3.120; H 4.068 -1.651 2.545; H 4.200 -0.469 3.565; O -3.910 -0.436 -2.468; H -3.185 -0.910 -2.006; H -4.547 -1.125 -2.711; O 2.032 -3.620 1.576; H 1.848 -3.108 2.380; H 1.200 -4.110 1.395; O 3.929 -0.985 -0.906; H 3.086 -1.428 -1.134; H 4.334 -1.599 -0.256; O -0.513 -4.327 0.785; H -1.164 -4.997 1.039; H -0.489 -4.316 -0.200"}], "run_times": ["a search by a learned potential (OrbMol-v2, with a cheap continuum), with single points by B3LYP-D4 in C-PCM water in PySCF (34 atoms): 796 s on 16 vCPUs (Intel Xeon).", "relaxation of the likeliest forms by B3LYP-D4 in C-PCM water, in PySCF, 6 runs (28 to 34 atoms): 1,671 to 3,564 s each on 16 vCPUs (AMD EPYC).", "a search by a learned potential (OrbMol-v2, with a cheap continuum), with single points and forces by B3LYP-D4 in C-PCM water in PySCF, 3 runs (28 to 34 atoms): 1,137 to 1,307 s each on 16 vCPUs (AMD EPYC).", "a search by a learned potential (OrbMol-v2, with a cheap continuum and a closed-shell stand-in for the centre), with single points and forces by B3LYP-D4 in C-PCM water in PySCF, 2 runs (30 to 31 atoms): 1,740 to 1,756 s each on 16 vCPUs (AMD EPYC).", "a search by a learned potential (OrbMol-v2, with a cheap continuum), with single points by B3LYP-D4 in C-PCM water in PySCF (3 atoms): 18 s on 8 vCPUs (AMD EPYC).", "relaxation of the likeliest forms by B3LYP-D4 in C-PCM water, in PySCF (3 atoms): 17 s on 4 vCPUs (AMD EPYC).", "vibrations by B3LYP-D4 in C-PCM water, in PySCF (3 atoms): 5 s on 4 vCPUs (AMD EPYC).", "def2-TZVPD single points in PySCF, in four functionals in SMD water, and in ωB97M-V also in C-PCM and a vacuum, 4 runs (3 to 21 atoms): 11 to 1,775 s each on 4 vCPUs (AMD EPYC, Intel Xeon).", "def2-TZVPD single points in PySCF, in four functionals in SMD water, and in ωB97M-V also in C-PCM and a vacuum, 13 runs (22 to 34 atoms): 725 to 2,146 s each on 8 vCPUs (AMD EPYC, Intel Xeon).", "vibrations by B3LYP-D4 in C-PCM water, in PySCF, 2 runs (28 atoms): 1,045 to 1,212 s each on 32 vCPUs (AMD EPYC).", "vibrations by B3LYP-D4 in C-PCM water, in PySCF, 5 runs (21 to 25 atoms): 925 to 1,875 s each on 16 vCPUs (AMD EPYC, Intel Xeon).", "a search for forms with more bound waters by a learned potential (OrbMol-v2, with a cheap continuum), with single points by B3LYP-D4 in C-PCM water in PySCF, 2 runs (27 to 31 atoms): 119 to 204 s each on 8 vCPUs (AMD EPYC).", "a search of outer waters by a learned potential (OrbMol-v2, with a cheap continuum), 5 runs (57 to 64 atoms): 1,023 to 2,336 s each on 32 vCPUs (AMD EPYC, Intel Xeon).", "relaxation with outer waters by B3LYP-D4 in C-PCM water, in PySCF, 10 runs (57 to 64 atoms): 1,746 to 7,912 s each on 32 vCPUs (AMD EPYC, Intel Xeon).", "a search of outer waters by a learned potential (OrbMol-v2, with a cheap continuum), with a closed-shell stand-in for the centre, 5 runs (57 to 64 atoms): 1,090 to 2,157 s each on 32 vCPUs (AMD EPYC, Intel Xeon).", "def2-TZVPD single points in PySCF, in three functionals in SMD water, 5 runs (57 to 64 atoms): 2,016 to 3,531 s each on 32 vCPUs (AMD EPYC, Intel Xeon).", "vibrations with outer waters by B3LYP-D4 in C-PCM water, in PySCF, 8 runs (60 to 61 atoms): 2,956 to 8,847 s each on 32 vCPUs (AMD EPYC, Intel Xeon).", "relaxation of the likeliest forms by B3LYP-D4 in C-PCM water, in PySCF (21 atoms): 583 s on 8 vCPUs (AMD EPYC)."]}